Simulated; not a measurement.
{"fragment": "Ti(CH3)2Cp", "formula": "TiC7H11", "abbreviations": {"Cp": "cyclopentadienyl, C5H5"}, "face": "Al₃Ti(110)", "about": "Part of a network of reactions for the thermal atomic layer deposition of Al3Ti on itself. The slab was cut from the crystal at rev-vdW-DF2's lattice (a = 3.833, c = 8.610 Å), and is 8.1 Å thick, with its lowest 57% of atoms held and Al outermost. In rev-vdW-DF2 it had the lowest surface energy of 23 endings of 9 low-index faces that aren't polar, each in its smallest cell, at chemical potentials midway between those of the film's equilibria with its two neighbouring solids. In rev-vdW-DF2's tests of this slab with Cl, CO and an adatom, a finer k-mesh than the energies' moved an energy of adsorption by up to 0.03 eV (1.9%), a wider cell (where the site was the same) by 0.007 eV (0.5%), and more held layers by 0.07 eV (4.5%), where the percentages are of those energies' mean size.", "method": "Plane-wave PAW DFT. rev-vdW-DF2 made the structures and vibrations, from starts that learned potentials proposed, and r²SCAN+rVV10, optB88-vdW and RPBE are single points on those structures. optB88-vdW is close kin to rev-vdW-DF2, so their agreement shows little, and RPBE has no dispersion, so it binds large fragments too weakly. A star marks what is adsorbed. Each fragment is alone in its cell on a clean face, where a film that grows is crowded and rough. Energies are electronic, with no zero-point energy unless they say so. The slab is Al66Ti18, with its lowest 48 atoms held, in a cell of 1.40 nm² by 25 Å, with a dipole correction. Its k-mesh is 2×2 shifted for structures and 3×3 shifted for energies, which are extrapolated from a Gaussian smearing of 0.2 eV. Each energy had a search for lower electronic states. rev-vdW-DF2's also tested for a magnet, and the other methods have spin only where it found one. Free molecules and solids were relaxed in rev-vdW-DF2 too, in cells and meshes of their own, and each method has one cutoff for them and the slab. Atoms count as bonded within 1.22 times the sum of their covalent radii plus 0.1 Å, and hollows of different stacking aren't told apart. Wavenumbers are with the slab held still, so by the reduced mass the stretch of a bond to one of its atoms is too low, by up to about half where that atom is much the lighter.", "search": "The learned potential PET-MAD relaxed 112 starts, which were made by docking it at random sites. It then tried 96 changes to the lowest. Another learned potential relaxed 144 more starts. DFT relaxed 5 of the proposed structures.", "known_errors": ["Against 9 binding energies of H, O and small molecules on Ru, Rh and Ir, derived from measurements, the mean absolute error was 0.33 eV (29% of the mean size) in rev-vdW-DF2, 0.49 (43%) in r²SCAN+rVV10, 0.33 (29%) in optB88-vdW and 0.29 (25%) in RPBE. In rev-vdW-DF2, all of them were too strong. RPBE's error is mostly that of NH₃ and two alkanes, which it binds too weakly or not at all. In rev-vdW-DF2, 7 differences between them of over 0.2 eV (0.61 on average) were 25% off, and 100% had the right sign. So rev-vdW-DF2 missed our pass mark (0.2 eV and 25%, with differences under 50% off and 85% right in sign). Trends between faces are barely tested. No measured case had a halogen, a precursor or a large ligand, or was on Mo or a compound.", "In all 26 whole reactions that were checked against tabulated enthalpies (of metal halides, carbonyls and RuO₄), all four methods put the way from the gaseous precursor to the film too far uphill, by a mean 1.6 to 1.9 eV a molecule (47% to 57% of the mean size). Their spread doesn't show this error, and how it's shared among the steps is unknown.", "A random 75 early fragments were searched again, about three times as hard and from another seed. In rev-vdW-DF2 that found a state over 0.1 eV lower (3% of a mean formation energy) in 6 of them, by at most 0.8 eV. The larger ones among them had had about 50 to 65 starts on PET-MAD, where later ones have 112."], "first_starts_that_became_something_else_on_PET-MAD": {"Ti(cyclo[CH2CHCHCHCHCH])(CH3)* + H*": 3, "Ti(CH3)(Cp)* + CH3*": 1, "Ti(CH3CHCHCHCHCH)(CH3)*": 1}, "formation_energy_eV": {"reaction": "Ti(solid) + 7 CH4(g) → Ti(CH3)2(Cp)* + 8.5 H2(g)", "rev-vdW-DF2": 5.21, "r²SCAN+rVV10": 5.64, "optB88-vdW": 5.11, "RPBE": 7.18, "range": "2.07 eV, 36% of their mean size (0.53 eV without RPBE)", "signs": "agree"}, "in_rev-vdW-DF2": {"bonded": "Ti to 4 Al and 1 Ti; C to 1 Al (×2)", "bonds_to_the_slab_Å": {"Ti1–Al(s)": [2.88, 2.89, 2.99, 2.99], "Ti1–Ti(s)": [2.95], "C2–Al(s)": [2.07], "C6–Al(s)": [2.08]}, "own_bonds_Å": {"Ti1–C2": 2.52, "Ti1–C6": 2.5, "Ti1–C10": 2.37, "Ti1–C12": 2.4, "C10–C12": 1.42, "Ti1–C14": 2.48, "C12–C14": 1.42, "Ti1–C16": 2.48, "C14–C16": 1.41, "Ti1–C18": 2.41, "C10–C18": 1.43, "C16–C18": 1.42}, "bader_charge_e": -0.82, "bader_charges_e": {"Ti1": 1.23, "C2": -0.74, "C6": -0.73, "C10": -0.18, "C12": -0.18, "C14": -0.12, "C16": -0.12, "C18": -0.18}, "work_function_eV": {"clean": 4.3, "with_it": 3.69}, "d_band_centre_of_the_bonded_atoms_when_clean_eV": 1.23, "moment_of_the_cell_μB": 0.81, "largest_move_of_a_slab_atom_Å": 0.26, "poses_and_their_eV_above_it_on_the_structures_mesh": [["Ti to 4 Al and 1 Ti; C to 1 Al (×2)", 0.0], ["Ti to 4 Al and 1 Ti; C to 1 Al (×3)", 0.22], ["Ti to 5 Al; C to 1 Al (×2)", 0.29]], "structure_Å": "Ti1 0.00 0.00 1.67; C2 1.81 -1.66 2.22; H3 1.76 -2.70 2.59; H4 1.29 -1.10 3.02; H5 2.86 -1.32 2.29; C6 1.86 1.59 2.22; H7 1.37 0.99 3.02; H8 1.84 2.61 2.63; H9 2.90 1.23 2.22; C10 -2.26 0.03 2.38; H11 -3.07 0.03 1.66; C12 -1.67 -1.11 2.99; H13 -1.97 -2.15 2.82; C14 -0.73 -0.65 3.94; H15 -0.12 -1.28 4.59; C16 -0.72 0.76 3.92; H17 -0.10 1.40 4.54; C18 -1.66 1.20 2.95; H19 -1.94 2.23 2.75; Ti(s) 0.06 0.00 -1.28; Al(s) -1.28 -2.13 0.00; Al(s) 1.46 2.03 0.23; Al(s) 1.46 -2.03 0.22; Al(s) -1.27 2.13 -0.01"}, "doubts": ["Some of these results are doubtful; see the notes after them."], "notes_on_the_results": {"doubts": ["It has a moment in r²SCAN+rVV10 that differs from rev-vdW-DF2's by over 2 μB, so that energy may include the slab's own magnetism."]}, "run_times": ["a search for a fragment's poses with the learned potential PET-MAD (103 atoms): 787 s on 16 vCPUs (AMD EPYC).", "relaxations with a learned potential, and not DFT (103 atoms): 17 s on one shared H100.", "rev-vdW-DF2 relaxation of a slab, 6 runs (84 to 103 atoms): 22 to 858 s each on 16 vCPUs (AMD EPYC, Intel Xeon).", "rev-vdW-DF2 single point on a slab, with a search for lower electronic states, 2 runs (84 atoms): 16 to 228 s each on 16 vCPUs (AMD EPYC).", "r²SCAN+rVV10 single point on a slab, with a search for lower electronic states (84 atoms): 87 s on 16 vCPUs (AMD EPYC).", "optB88-vdW single point on a slab, with a search for lower electronic states (84 atoms): 23 s on 16 vCPUs (AMD EPYC).", "RPBE single point on a slab, with a search for lower electronic states (84 atoms): 21 s on 16 vCPUs (AMD EPYC).", "rev-vdW-DF2 single point on a slab, with a search for lower electronic states (103 atoms): 342 s on 32 vCPUs (Intel Xeon).", "rev-vdW-DF2 force constants of an adsorbate by finite differences in the DFT code, 4 runs (103 atoms): 514 to 2,075 s each on 16 vCPUs (AMD EPYC, Intel Xeon).", "r²SCAN+rVV10 single point on a slab, with a search for lower electronic states (103 atoms): 775 s on 32 vCPUs (AMD EPYC).", "optB88-vdW single point on a slab, with a search for lower electronic states (103 atoms): 144 s on 32 vCPUs (AMD EPYC).", "RPBE single point on a slab, with a search for lower electronic states (103 atoms): 191 s on 32 vCPUs (Intel Xeon)."]}